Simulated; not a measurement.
{"formula": "AgAl5", "space_group": "P-1", "property": "relaxed structure and formation energy", "method": {"name": "r²SCAN", "program": "dft", "known_error": "On alloys and other crystals with few anions or none in our tests, it missed measured formation enthalpies by 0.05 eV per atom and volumes by 1.5% on average. Its competing phases and elements may have used any of our builds. Put on one zero, their energies agreed within 0.13 meV per atom in nine of ten, but about one magnetic run in fifty ended in another state."}, "notes": ["The hull is built from a list of measured and predicted phases of these elements, in the same method. Most of those were relaxed by a learned potential and then loosely by DFT, which in a few left the potential's cell as it was.", "In our tests the cohesive energies of 22 transition metals missed by 0.4 eV per atom on average, and a compound carries its elements' errors in proportion.", "The states at the Fermi level are averaged over about 0.1 eV.", "A label such as Al1 counts that element's sites, in the structure's order.", "The crystal's structure is within 0.1 Å of space group C2/m.", "The formation energy is relative to fcc Ag and fcc Al."], "caution": "Some of these results are doubtful; see the notes after them.", "structure": {"cell": {"a": 2.849, "b": 4.916, "c": 7.471, "alpha": 108.61, "beta": 100.66, "gamma": 89.99}, "sites": [["Ag", "1a", 0, 0, 0], ["Al", "1e", 0.5, 0.5, 0], ["Al", "2i", 0.1698, 0.5048, 0.3375], ["Al", "2i", 0.3318, 0.0008, 0.6654]], "relaxed_in": "r²SCAN", "before_relaxation": {"source": "a calculated one from the Alexandria database", "space_group": "P-1", "cell": {"a": 2.935, "b": 4.859, "c": 7.558, "alpha": 108.22, "beta": 100.49, "gamma": 90.28}, "sites": [["Ag", "1a", 0, 0, 0], ["Al", "1e", 0.5, 0.5, 0], ["Al", "2i", 0.1724, 0.5032, 0.3385], ["Al", "2i", 0.3302, 0.0029, 0.665]]}}, "values": {"formation_energy_eV_per_atom": 0.018, "energy_above_hull_meV_per_atom": 33, "cohesive_energy_eV_per_atom": 3.45, "band_gap_eV": 0.0, "states_at_fermi_level_per_eV_per_atom": 0.34, "unenhanced_sommerfeld_coefficient_mJ_per_K2_per_mol_of_atoms": 0.8, "density_g_per_cm3": 4.15, "volume_Å3_per_atom": 16.21, "magnetic_order": "none", "dimensions_of_bonding": 3, "is_polar": false, "nearest_neighbours_Å": {"Al–Al": 2.79, "Ag–Al": 2.83}, "neighbours": {"Ag": "10 Al at 2.83 to 2.88 Å and 2 Ag at 2.85 Å [cuboctahedron]", "Al1": "4 Ag at 2.84 Å and 8 Al (2 at 2.84, 4 at 2.85 and 2 at 2.86 Å) [cuboctahedron]", "Al2": "11 Al at 2.79 to 2.86 Å and 1 Ag at 2.88 Å [cuboctahedron]", "Al3": "10 Al at 2.81 to 2.86 Å and 2 Ag at 2.83 and 2.85 Å [cuboctahedron]"}, "lowest_mixture_of_other_formulas": [{"formula": "Al", "share_of_atoms": 0.667}, {"formula": "AgAl", "space_group": "Pmmn", "share_of_atoms": 0.333, "formation_energy_eV_per_atom": -0.043, "structure_is_from": "Alexandria"}], "energy_above_that_mixture_meV_per_atom": 33}, "notes_on_the_results": {"notes": ["DFT reaches this structure both by itself and after a learned potential has taken the relaxation's first steps. No distortion of lower symmetry was looked for, except any that an order of spins or orbitals brings, so the crystal may be unstable against one.", "Another structure of this formula, one from Alexandria in space group P-3m1, lies 17 meV per atom below the crystal. That structure has a formation energy of 0.002 eV per atom and 16.2 Å³ per atom, and is listed with 6 atoms in its primitive cell. On its own mesh of k-points, that structure's gap is zero in r²SCAN.", "No moments survive from a start with parallel spins."]}, "run_times": {"relaxation_and_ground_state": ["The learned potential PET-MAD, first guess at the structure, which DFT may not use (6 atoms): 15 s on 4 vCPUs (AMD EPYC).", "r²SCAN single point, 3 runs (6 atoms): from 12 s to 13 s (both of those: 96 k-points, spin-polarised) on 4 vCPUs (Intel Xeon), summing to 37 s.", "r²SCAN single point (6 atoms, 336 k-points, spin-polarised, light settings): 7 s on 16 vCPUs (Intel Xeon).", "r²SCAN relaxation, 3 runs (6 atoms): from 12 s (440 k-points, 11 steps) to 37 s (960 k-points, 8 steps) on 16 vCPUs (Intel Xeon), summing to 62 s.", "r²SCAN single point with band energies (6 atoms, 480 k-points, bands at 1,193 k-points): 12 s on 16 vCPUs (Intel Xeon).", "Together these used 25 vCPU-minutes."]}}